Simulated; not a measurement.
{"formula": "Cs2VI2Cl4", "space_group": "Immm", "property": "magnetic ground state among collinear orders", "method": {"name": "r²SCAN+U+rVV10 (U = 1 eV on V)", "program": "dft", "known_error": "On oxides and halides with a U in our tests, it told rightly whether a magnet has a net moment or is an antiferromagnet in 158 of 184, missed measured ordered moments by 0.3 μB on average, and gave an order to 10 of 11 that really have none. Its competing phases and elements may have used any of our builds. Put on one zero, their energies agreed within 0.13 meV per atom in nine of ten, but about one magnetic run in fifty ended in another state."}, "notes": ["The moments are spins alone, and a site's is that within a sphere whose radius is about 0.4 of its atom's shortest bond.", "The values with spin–orbit coupling rest on a further run, with no atom moved and the spins started along c. All the others leave it out.", "The ground state's two gaps alone don't show whether spin–orbit coupling has inverted the bands.", "In our tests on five chlorides and bromides, the gap in r²SCAN with a U was up to 1.5 eV too narrow.", "With spin–orbit coupling a gap in r²SCAN+U+rVV10 is usually too narrow, unless the bands are inverted, so it needn't be nearer the real one than the gap without.", "A U can give moments to a compound with one d electron that really has none, as it does the metal SrVO₃, and VO₂, whose ions really pair.", "With a U, an order of the d orbitals can distort a crystal far more than it really does."], "caution": "Some of these results are doubtful; see the notes after them.", "structure": {"cell": {"a": 7.756, "b": 7.764, "c": 9.811}, "sites": [["Cs", "4i", 0, 0, 0.2502], ["V", "2b", 0, 0.5, 0.5], ["I", "4j", 0.5, 0, 0.2813], ["Cl", "8n", 0.2881, 0.209, 0]], "relaxed_in": "r²SCAN+U+rVV10 (U = 1 eV on V)", "starting_structure": "a calculated one from the Alexandria database"}, "values": {"magnetic_order": "ferromagnetic", "kind_of_order_is_decided_in_this_method": false, "net_moment_μB_per_formula_unit": 1.0, "magnetisation_T": 0.039, "site_moments_μB": {"V": 1.03, "I": -0.03}, "with_spin_orbit": {"sizes_of_spin_moments_μB": {"V": 1.04}, "net_spin_moment_μB_per_formula_unit": 1.02}, "without_it_on_the_same_k_points": {"sizes_of_spin_moments_μB": {"V": 1.02}, "net_spin_moment_μB_per_formula_unit": 1.0}, "list_of_orders": [{"order": "parallel spins", "energy_meV_per_magnetic_atom": 0}, {"order": "spins opposed in half of the V–V pairs at 7.36 Å", "energy_meV_per_magnetic_atom": 0.7}, {"order": "spins opposed in all of the V–V pairs at 7.36 Å", "energy_meV_per_magnetic_atom": 1.5}, {"order": "no moments", "energy_meV_per_magnetic_atom": 830}]}, "ground_state": {"method": "r²SCAN+U+rVV10", "program": "dft", "energy_above_hull_meV_per_atom": 95}, "notes_on_the_results": {"notes": ["By their coarse meshes of k-points, the list's energies can be several meV off.", "The crystal's structure is within 0.1 Å of space group I4/mmm.", "The crystal's relaxation began in space group I4/mmm with 9 atoms in the primitive cell, and didn't keep that symmetry.", "The magnetic order is undecided, since the lowest states are too close to rank with confidence. One of them has opposed spins and no net moment, and the values are for another. The spins lie 7.4 Å or more apart and hardly couple, so they would be paramagnetic at all but the lowest temperatures.", "This is the lowest state found from four collinear starts. The list's distances and energies, per V, are from rougher runs with fewer k-points, on the structure relaxed from parallel spins. With the full k-points, and relaxed only where that promised a gain, the best other state lies 0.7 meV per V higher. The gap depends on the order: in r²SCAN+U+rVV10 and on the same k-points, another state, with opposed spins and no net moment, has a gap that is 0.08 eV wider. In the list, the state at +830 is a metal.", "The electrons with a U may settle in several states, and this is the lowest that a search found in this cell. The orbitals with a U have less symmetry than the starting structure, and the atoms were free to follow. A run that starts from free atoms' orbitals, with high parallel spins, ends instead in a metal. That lies 26 meV per atom above the lowest state that a search of the orbitals finds, with both on a starting guess that a learned potential had relaxed and DFT hadn't."]}}